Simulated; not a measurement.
{"material": "amorphous Si₈₇K₁₃ oxide", "nominal_atomic_percent": {"K": 4.63, "O": 64.35, "Si": 31.02}, "how_its_cells_were_made": "The learned potential PET-MAD-S 1.6 cooled 6 melts of about 100 atoms (starting temperature 4000 to 4500 K) at 89 to 99 K/ps, with its pressure corrected to DFT's, to 45% of their starting temperature, and then to 300 K in a few ps. VASP, in r²SCAN+rVV10 without spin, then relaxed each glass's atoms and volume at 0 K. Springs kept the hot anions from pairing. So fast a quench leaves more disorder than a real glass has, and the composition may really crystallise or unmix.", "cell": "Number 6 of 6. One cell's values scatter about the glass's.", "atoms_in_the_cell": {"K": 6, "O": 65, "Si": 31}, "structure": {"method": "A learned potential's quench, last relaxed in r²SCAN+rVV10 by our DFT code.", "cubic_cell_side_angstrom": 11.914, "positions_angstrom": {"K": [[5.39, 0.93, 10.5], [0.59, 11.57, 2.27], [2.2, 10.98, 8.29], [10.25, 2.81, 3.6], [8.76, 7.7, 1.37], [4.6, 10.26, 1.65]], "O": [[11.08, 0.33, 4.53], [0.07, 5.56, 4.84], [8.11, 4.2, 10.67], [4.19, 6.81, 6.52], [8.64, 1.7, 10.48], [4.59, 10.52, 10.91], [6.11, 10.96, 7.35], [6.9, 0.67, 1.17], [10.93, 8.88, 11.22], [2.46, 2.86, 7.29], [4.01, 4.81, 8.03], [7.36, 1.27, 7.81], [1.3, 3.31, 11.29], [7.47, 0.27, 5.39], [9.34, 11.75, 0.38], [3.62, 8.03, 10.85], [0.61, 7.94, 5.89], [0.52, 4.4, 2.59], [7.67, 2.05, 3.37], [4.46, 5.26, 2.16], [3.74, 3.43, 0.39], [8.5, 2.78, 1.0], [9.44, 4.73, 8.47], [2.63, 6.97, 8.71], [6.57, 2.69, 5.75], [4.54, 7.25, 3.95], [0.96, 1.08, 6.36], [10.4, 9.22, 8.56], [0.05, 6.99, 2.17], [8.7, 10.9, 7.37], [7.52, 11.28, 10.85], [7.37, 6.25, 9.26], [10.44, 6.82, 9.66], [1.15, 8.96, 3.47], [11.23, 11.35, 7.22], [3.09, 0.21, 2.79], [11.79, 5.34, 0.22], [5.5, 8.89, 5.95], [9.9, 5.27, 2.15], [1.03, 10.54, 5.55], [1.08, 9.12, 0.93], [7.38, 9.94, 1.43], [4.99, 2.34, 7.87], [3.76, 2.84, 2.97], [10.56, 3.19, 11.33], [1.3, 3.26, 4.86], [2.99, 8.88, 5.34], [1.85, 5.66, 6.66], [5.99, 3.14, 1.61], [2.56, 5.47, 3.96], [6.05, 8.23, 10.47], [3.26, 1.55, 5.17], [11.86, 4.67, 9.53], [7.06, 8.54, 8.05], [2.84, 5.44, 10.83], [9.98, 11.57, 9.57], [1.11, 7.47, 10.81], [5.4, 1.01, 3.92], [4.56, 9.21, 8.54], [7.04, 3.87, 8.18], [8.56, 8.42, 10.28], [1.21, 10.18, 10.35], [11.28, 6.11, 7.31], [3.4, 3.0, 9.8], [2.71, 7.31, 2.07]], "Si": [[3.58, 6.31, 3.02], [3.69, 3.25, 8.23], [7.73, 11.22, 0.64], [7.44, 11.79, 6.96], [4.68, 9.12, 10.24], [8.97, 0.13, 10.71], [7.26, 7.85, 9.51], [2.81, 3.84, 11.07], [11.39, 5.48, 1.81], [10.13, 8.38, 9.92], [7.98, 4.77, 9.15], [10.1, 10.76, 8.17], [8.97, 3.01, 11.37], [4.48, 3.67, 1.81], [2.55, 6.96, 10.33], [1.41, 9.08, 5.06], [5.79, 9.37, 7.48], [3.8, 1.31, 3.64], [10.79, 5.58, 8.73], [11.9, 11.81, 5.79], [1.99, 2.2, 5.88], [6.52, 2.59, 7.38], [11.84, 4.15, 11.08], [7.24, 2.13, 1.79], [1.16, 4.65, 4.05], [0.68, 9.02, 11.23], [6.75, 1.5, 4.61], [0.47, 6.36, 6.19], [3.16, 6.07, 7.5], [1.24, 8.05, 2.12], [4.31, 7.96, 5.4]]}}, "density": {"method": "The volume that VASP's r²SCAN+rVV10 gave after the learned potential's quench.", "known_error": "It was 4% from the measured density (root mean square) in 45 oxide glasses and dense films.", "g_per_cm3": 2.11}, "thermal_conductivity": {"method": "Calculated by the harmonic theory of Allen and Feldman, in r²SCAN+rVV10 without spin, by our plane-wave PAW DFT code. That relaxed the cell's atoms again at its volume, to 0.003 eV/Å, and found its force constants by perturbation theory, at 500 eV and Γ. They were interpolated to 4×4×4 wavevectors, with the long-ranged forces of the Born charges. A mode's diffusivity sums its couplings to the others by the heat flux, and we gave that sum's delta function a Gaussian's standard deviation of 1.4 meV, which is four spacings of the lower half of the modes. The modes have Bose–Einstein statistics, and the structure is frozen at every temperature. Anharmonicity, the long free paths of sound waves, any electrons' heat and a film's interfaces are left out.", "known_error": "It usually reads low, and it failed its check on films. For about 55 bulk oxide glasses at room temperature, it gave a median 0.8 of the measured value, and 0.65 to 1.1 for eight in ten. About a quarter of those were measured as diffusivities, which we multiplied by our own heat capacities. For 19 oxide and nitride films the median was 0.8 too, but that range was 0.5 to 1.6, and it predicted the changes between one laboratory's films no better than assuming none. In–Zn and In–Ga–Zn oxides read 0.45 to 0.75, and no oxide of Hf or Zr could be checked. Other temperatures are nearly unchecked, and the cold values can be much lower still, as Si₃N₄'s was at 100 K.", "at_300_k_w_per_m_k": 0.747, "along_x_y_and_z_at_300_k_w_per_m_k": [0.674, 0.677, 0.892], "by_temperature_w_per_m_k": {"100 K": 0.398, "150 K": 0.535, "200 K": 0.629, "250 K": 0.697, "300 K": 0.747, "400 K": 0.818, "500 K": 0.863, "600 K": 0.892}}, "dielectric_response": {"method": "Perturbation theory in r²SCAN+rVV10 by our DFT code, on a shifted 2×2×2 mesh, with the ions' part from the harmonic modes at Γ. One soft mode can dominate that part in a cell.", "known_error": "These weren't themselves checked against measurements. In 356 oxide cells both constants were a median 2% above those of a method in VASP, whose static constant erred by about 25% against measured oxides. That one was 1.6 to 1.8 times too high for five of nine films with much La or Zr, and only 0.4 to 0.6 of the four highest measured constants, those of Nb₂O₅, SrTa₂O₆, LaLuO₃ and a bismuth borate.", "electronic_dielectric_constant": 2.08, "static_dielectric_constant": 4.85, "mean_born_charges_e": {"K": 1.17, "O": -1.59, "Si": 3.11}}, "run_times": ["r²SCAN+rVV10 relaxation, perturbation theory with a field and Allen–Feldman sums in our DFT code (102 atoms): 491 s on 16 vCPUs (AMD EPYC)."]}